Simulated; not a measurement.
{"formula": "Nb2WTe6", "space_group": "C2/m", "property": "band gap", "method": {"name": "HSE06, without phonons or spin–orbit coupling, but for the values that name the coupling", "program": "dft", "known_error": "In our tests HSE06 closed several narrow gaps, of up to 0.3 eV, and an optical one of 0.75 eV. A zero can also be false where the real crystal has a lower symmetry."}, "notes": ["The calculation keeps the crystal's symmetry, so it could miss a gap that needs orbitals or charges to order, or atoms to pair."], "values": {"band_gap_eV": 0.0, "band_gap_with_spin_orbit_eV": 0.0}, "structure": {"cell": {"a": 17.632, "b": 3.634, "c": 8.142, "beta": 112.05}, "sites": [["Nb", "4i", 0.3574, 0, 0.7258], ["W", "2a", 0, 0, 0], ["Te", "4i", 0.1677, 0, 0.05], ["Te", "4i", 0.1776, 0, 0.5612], ["Te", "4i", 0.4884, 0, 0.2506]], "relaxed_in": "r²SCAN+rVV10", "starting_structure": "a guess, made by putting other elements into a known structure and scaling its cell"}, "ground_state": {"method": "r²SCAN+rVV10", "program": "dft", "energy_above_hull_meV_per_atom": 44, "band_gap_eV": 0.0, "band_gap_with_spin_orbit_eV": 0.0, "magnetic_order": "none"}, "notes_on_the_results": {"notes": ["When HSE06 is made self-consistent with spin–orbit coupling, there is still no gap."]}, "run_times": {"this_property": ["HSE06 single point with band energies (9 atoms, 80 k-points, bands at 7 k-points): 36 s on 16 vCPUs (AMD EPYC).", "HSE06 single point (9 atoms, 80 k-points): 30 s on 16 vCPUs (AMD EPYC).", "r²SCAN+SOC single point with band energies (9 atoms, 108 k-points, with a search for the band edges over many further k-points): 36 s on 16 vCPUs (Intel Xeon).", "HSE06+SOC single point with band energies (9 atoms, 80 k-points, bands at 3 k-points): 3.7 min on 32 vCPUs (AMD EPYC).", "r²SCAN single point (9 atoms, 40 k-points): 10 s on 4 vCPUs (AMD EPYC).", "r²SCAN single point (9 atoms, 405 k-points): 11 s on 16 vCPUs (AMD EPYC).", "r²SCAN single point with band energies (9 atoms, 192 k-points, bands at 239 k-points): 19 s on 16 vCPUs (AMD EPYC).", "Together these used 2.6 vCPU-hours."]}}